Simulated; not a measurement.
{"formula": "SrAgAsO4", "space_group": "Imma", "property": "orbital make-up of the electronic states", "method": {"name": "r²SCAN, with Löwdin's projections of the states", "program": "our DFT code", "known_error": "In our tests on 61 crystals, our DFT code and VASP agreed within 0.05 eV on a centre and 1 point on a share nine times in ten, but another choice of orbitals often changes a share by 10 to 60% of itself, and typically moves a centre by 0.1 eV, or by 0.3 for an early metal's d and 0.7 for a metal's p."}, "notes": ["Our DFT code projects the states on free atoms' orbitals, made orthogonal by Löwdin's method, and our own script averages over energy, so counts and shares are approximate.", "A shell's centre is the mean energy of the middle 80% of its filled states, over all its element's atoms, and its marks are the means around their 10% and 90% points. Its count includes its share of the bonds, so a formally empty shell has one too.", "What a shell has below the lowest energy that is counted, as in the 2s bands of N, O and F, is left out, so its count can be short.", "Energies are from the valence-band top, and states are counted down to −12 eV, or −17 for As 4s. A shell may have gaps between its marks, so its centre is a mean and needn't be a level. Weight in a distant band can pull a mark far out, and the centre too.", "The shares of the highest filled and the lowest empty state are means over any states that are degenerate with them. Those within 0.3 eV can differ, since a flatter band nearby can outweigh that state.", "The empty d shell of Sr is projected on for the shares, and not for the counts.", "The d shell of Sr is wide enough to take in part of the neighbours' states, so its weight in the filled states can be too high.", "The remaining notes are on the crystal's structure and ground state.", "r²SCAN puts Cu's and Ag's filled d levels too high, so such a compound's gap is typically 0.8 to 1.5 eV too narrow, and can close."], "caution": "Some of these results are doubtful; see the notes after them.", "structure": {"cell": {"a": 5.99, "b": 7.963, "c": 8.623}, "sites": [["Ag", "4c", 0.25, 0.25, 0.25], ["Sr", "4a", 0, 0, 0], ["As", "4e", 0, 0.25, 0.6116], ["O", "8h", 0, 0.0706, 0.7119], ["O", "8i", 0.2351, 0.25, 0.494]], "relaxed_in": "r²SCAN", "starting_structure": "a calculated one from the Alexandria database"}, "values": {"filled_shells": {"Ag 4d": {"electrons_per_atom": 9.8, "centre_eV": -2.93, "lower_mark_eV": -4.5, "upper_mark_eV": -1.4}, "As 4s": {"electrons_per_atom": 0.5, "centre_eV": -8.96, "lower_mark_eV": -9.2, "upper_mark_eV": -7.3}, "As 4p": {"electrons_per_atom": 1.2, "centre_eV": -5.11, "lower_mark_eV": -6.5, "upper_mark_eV": -2.5}, "O 2p": {"electrons_per_atom": 5.1, "centre_eV": -2.97, "lower_mark_eV": -6.2, "upper_mark_eV": -1.0}}, "shares_within_0.3_eV_of_the_valence_band_top_percent": {"O 2p": 49, "Ag 4d": 43, "Sr 4d": 1, "the rest": 6}, "shares_within_0.3_eV_of_the_conduction_band_bottom_percent": {"O 2p": 20, "Ag 4d": 13, "As 4s": 8, "Sr 4d": 5, "As 4p": 1, "the rest": 54}, "shares_of_the_highest_filled_state_percent": {"O 2p": 50, "Ag 4d": 45, "Sr 4d": 1, "the rest": 5}, "shares_of_the_lowest_empty_state_percent": {"O 2p": 18, "Ag 4d": 15, "As 4s": 8, "Sr 4d": 4, "the rest": 56}}, "ground_state": {"method": "r²SCAN", "program": "our DFT code", "energy_above_hull_meV_per_atom": 90, "magnetic_order": "none"}, "notes_on_the_results": {"notes": ["The rest of the states lies in shells that aren't named, such as most elements' outer s, or in no orbital, as between the atoms. At the conduction-band bottom it is so large that the named shells are a poor description. Most metals' empty p shells aren't projected on, so their neighbours' counts and shares take in part of that weight."]}, "run_times": {"this_property": ["Our DFT code, r²SCAN single point with density of states, 2 runs (14 atoms, 5×5×5 k-mesh, 11×11×11 k-mesh for the density of states): 21 to 24 s each on 16 vCPUs (AMD EPYC).", "Of these, the runs added for the analysis of the shells (methods run: r²SCAN) used 5.6 vCPU-minutes.", "Of these, the runs added for the analysis of the band edges (methods run: r²SCAN) used 6.4 vCPU-minutes.", "A calculation may also rest on runs that weren't added for it."]}}